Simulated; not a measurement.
{"formula": "Pa2H2Te3", "space_group": "Immm", "property": "relaxed structure and formation energy", "method": {"name": "r²SCAN", "program": "dft", "known_error": "On compounds of Pa to Cm in our tests, with or without rVV10, it missed over 50 measured formation enthalpies by 0.07 to 0.08 eV per atom and 147 volumes by 2.2% on average. Its competing phases and elements may have used any of our builds. Put on one zero, their energies agreed within 0.13 meV per atom in nine of ten, but about one magnetic run in fifty ended in another state."}, "notes": ["A learned potential took the relaxation's first steps, and DFT finished it. No distortion of lower symmetry was looked for, except any that an order of spins or orbitals brings, so the crystal may be unstable against one.", "The values with spin–orbit coupling rest on a further run, with no atom moved and the spins started along c. All the others leave it out. With Pa to Cm we haven't tested the coupling's effect on the formation energy against measurement, and it can differ much between functionals and between programs.", "The hull is built from a list of measured and predicted phases of these elements, in the same method. Most of those were relaxed by a learned potential and then loosely by DFT, which in a few left the potential's cell as it was.", "In our tests the cohesive energies of Th to Cm missed by up to 1 eV per atom.", "The formation energy leaves out zero-point energy, which matters with so much hydrogen.", "A label such as Te1 counts that element's sites, in the structure's order.", "Our list of phases has no other structure of this formula, so none was compared.", "Few compounds of Pa have been made, so a missing competing phase is likelier than usual.", "A partly filled 5f shell has several states in r²SCAN, and a calculation can end in one that is up to 0.1 eV per atom above the lowest, with another gap and another ranking of the magnetic orders. In our tests, r²SCAN's volumes for metals with moments on uranium, plutonium or americium ran from 6% too small to 15% too large.", "Protactinium has no stable isotope, so this crystal is radioactive.", "r²SCAN can give a metal moments that are too large, or that the real one lacks, and can choose the wrong order."], "caution": "Some of these results are doubtful; see the notes after them.", "values": {"formation_energy_eV_per_atom": -0.847, "energy_above_hull_meV_per_atom": 60, "cohesive_energy_eV_per_atom": 4.31, "band_gap_eV": 0.0, "states_at_fermi_level_per_eV_per_atom": 0.15, "unenhanced_sommerfeld_coefficient_mJ_per_K2_per_mol_of_atoms": 0.36, "density_g_per_cm3": 8.75, "volume_Å3_per_atom": 22.96, "magnetic_order": "ferromagnetic", "kind_of_order_is_decided_in_this_method": false, "net_moment_μB_per_formula_unit": 2.0, "formation_energy_with_spin_orbit_eV_per_atom": -0.849, "band_gap_with_spin_orbit_eV": 0.0, "states_at_fermi_level_with_spin_orbit_per_eV_per_atom": 0.24, "dimensions_of_bonding": 3, "is_polar": false, "nearest_neighbours_Å": {"Pa–H": 2.19, "H–Te": 2.94, "Pa–Te": 3.14}, "neighbours": {"Pa": "2 H at 2.19 Å (138° apart) and 7 Te (2 at 3.14, 4 at 3.20 and 1 at 3.40 Å)", "H": "2 Pa at 2.19 Å (138° apart)", "Te1": "4 Pa at 3.14 Å", "Te2": "2 H at 2.94 Å and 5 Pa (4 at 3.20 and 1 at 3.40 Å)"}, "lowest_mixture_of_other_formulas": [{"formula": "Pa2HTe3", "space_group": "Pnma", "share_of_atoms": 0.429, "formation_energy_eV_per_atom": -0.989, "structure_is_from": "Alexandria"}, {"formula": "PaHTe2", "space_group": "R3m", "share_of_atoms": 0.286, "formation_energy_eV_per_atom": -0.933, "structure_is_from": "OQMD"}, {"formula": "PaH2Te", "space_group": "Pmmn", "share_of_atoms": 0.286, "formation_energy_eV_per_atom": -0.755, "structure_is_by_analogy": true}], "energy_above_that_mixture_meV_per_atom": 60}, "structure": {"cell": {"a": 4.089, "b": 4.243, "c": 18.531}, "sites": [["Pa", "4i", 0, 0, 0.3754], ["H", "4j", 0.5, 0, 0.418], ["Te", "2b", 0, 0.5, 0.5], ["Te", "4i", 0, 0, 0.1919]], "relaxed_in": "r²SCAN", "before_relaxation": {"source": "a calculated one from the Alexandria database", "space_group": "Immm", "cell": {"a": 4.059, "b": 4.199, "c": 18.273}, "sites": [["Pa", "4i", 0, 0, 0.3756], ["H", "4j", 0.5, 0, 0.4199], ["Te", "2b", 0, 0.5, 0.5], ["Te", "4i", 0, 0, 0.1915]]}}, "notes_on_the_results": {"notes": ["The states at the Fermi level are averaged over about 0.1 eV. Its bands overlap so little that this average may be what gives it most of them, so they and the Sommerfeld coefficient are only rough.", "Through its 2 H and 7 Te, Pa shares faces with 4 Pa, edges with 5 Pa, and corners with 6 Pa.", "The formation energy is relative to tetragonal Pa, H₂ molecules and trigonal Te.", "The moments on protactinium are the spins alone, without the orbital moment, which opposes the spin and is usually as large or larger. The real moments on protactinium, and their order, may be quite different, and in many such metals they vanish.", "The magnetic order is undecided, since the lowest states are too close to rank with confidence.", "It has no gap, as the valence and conduction bands overlap, by at least 0.16 eV. DFT can miss strong correlation in the 5f bands of protactinium, so the real states at the Fermi level may be quite different.", "With spin–orbit coupling it has no gap, as the valence and conduction bands, of both spins together, overlap by at least 0.18 eV. Without it there is none, as they overlap by at least 0.16 eV. The two overlaps come from different k-points, so a change in them needn't all be the coupling's.", "Its bands, in r²SCAN, touch or overlap only slightly, and that functional can close a real gap."]}, "run_times": {"relaxation_and_ground_state": ["The learned potential PET-MAD, first guess at the structure, which DFT may not use (7 atoms): 14 s on 4 vCPUs (AMD EPYC).", "r²SCAN single point, 8 runs (7 atoms): from 13 s (64 k-points, spin-polarised) to 42 s (320 k-points, spin-polarised, light settings) on 4 vCPUs (Intel Xeon), summing to 3.9 min.", "r²SCAN single point, 13 runs (spin-polarised): from 8 s (14 atoms, 160 k-points, light settings) to 95 s (28 atoms, 144 k-points) on 16 vCPUs, summing to 5.7 min.", "r²SCAN relaxation, 3 runs (spin-polarised): from 15 s (7 atoms, 240 k-points, 6 steps) to 91 s (28 atoms, 144 k-points, 5 steps) on 16 vCPUs (Intel Xeon), summing to 2.4 min.", "r²SCAN single point with band energies, 4 runs (7 atoms, 576 k-points, spin-polarised): from 12 s (bands at 8 k-points) to 38 s (bands at 777 k-points) on 16 vCPUs (Intel Xeon), summing to 87 s.", "r²SCAN single point with density of states (7 atoms, 147 k-points, 1,176-point k-mesh for the density of states, spin-polarised): 26 s on 16 vCPUs (Intel Xeon).", "r²SCAN+SOC single point with density of states (7 atoms, 147 k-points, 1,176-point k-mesh for the density of states): 23 s on 16 vCPUs (AMD EPYC).", "r²SCAN+SOC single point with band energies (7 atoms, 147 k-points, bands at 18 k-points): 19 s on 16 vCPUs (Intel Xeon).", "Together these used 3.1 vCPU-hours."]}}